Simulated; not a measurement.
{"formula": "CuInS2", "space_group": "P-4m2", "property": "point defect", "of": {"defect": "Sn on In's site"}, "method": {"name": "DD-RSH-CAM supercell at one k-point, with the atoms relaxed from where r²SCAN left them after a search in PBEsol, and corrected for its size, with r²SCAN's changes of energy in a larger supercell of 96 atoms", "program": "VASP 6.6.1, with our DFT code for the band gap and the permittivities, and pydefect 0.10.1 for the correction", "known_error": "Seventeen donors' levels were 0.19 eV from measured ones on average, but the six deeper than 0.1 eV were 0.4 off and the worst 1.7; those tests had no larger supercell and no relaxation in the hybrid."}, "notes": ["Only the nearest neighbours are listed, so longer bonds may be left out.", "The remaining notes are on the crystal's structure and ground state.", "r²SCAN puts Cu's and Ag's filled d levels too high, so such a compound's gap is typically 0.6 to 1.1 eV too narrow, and can close."], "caution": "Some of these results are doubtful; see the notes after them.", "structure": {"cell": {"a": 3.932, "c": 5.49}, "sites": [["Cu", "1a", 0, 0, 0], ["In", "1c", 0.5, 0.5, 0.5], ["S", "2g", 0, 0.5, 0.2222]], "relaxed_in": "r²SCAN", "starting_structure": "a calculated one from the Open Quantum Materials Database"}, "values": {"host_band_gap_eV": 1.68, "stable_charges": [1, 0], "transition_levels": [{"charges": "+1/0", "above_valence_band_eV": 1.67, "below_conduction_band_eV": 0.01}]}, "ground_state": {"method": "r²SCAN", "program": "our DFT code", "energy_above_hull_meV_per_atom": 0, "magnetic_order": "none"}, "notes_on_the_results": {"notes": ["Charges from +1 to −1 were calculated, in a supercell of 48 atoms whose images lie 10.4 Å apart. There, at one mean-value k-point, away from Γ, VASP relaxed ten defect structures with PBEsol, and then, with r²SCAN, the best at each charge that the defect held. A relaxation stops, often at its first step in the second functional, once it is predicted to gain under 4 meV more in the first or 8 meV in the second, and that gain is counted. One that runs out of steps may have up to 50 meV left. The size correction (after Kumagai and Oba) uses a static permittivity of 11.7 to 12.3 by axis. Across a direct gap of only 0.32 eV that permittivity may be too large, and so the correction too small.", "VASP then relaxed the perfect cell and three of the defect's structures in DD-RSH-CAM, on the same lattice. The perfect cell's atoms moved by up to 0.08 Å, which gained 0.32 eV, and the defect's structures were given the same moves beforehand. The valence-band top is the perfect cell's highest level, moved by r²SCAN's step from its k-point to the true top. The gap of 1.68 eV is DD-RSH-CAM's by our DFT code on r²SCAN's structure, plus the 0.11 eV by which relaxing widened it at the cell's k-point. DD-RSH-CAM's share of exact exchange falls from 100% at short range to 11% at long range, which is the inverse of the crystal's electronic permittivity, and is half way between at 0.4 Å. In our tests DD-RSH-CAM gives Cu₂O its measured gap, but makes those of CuCl, CuBr and CuI 0.5 to 0.8 eV too wide.", "With r²SCAN, VASP also relaxed the states that are stable or nearly so in a larger supercell, of 96 atoms whose images lie 13.5 Å apart, and corrected them likewise. That changed their energies by −0.01 eV at +1, −0.02 eV at 0 and −0.02 eV at −1. DD-RSH-CAM wasn't run in that cell, and its energies at those charges are given the same changes.", "As the Fermi level rises through the gap, the defect's charge goes from +1 to 0. (+1/0) lies 1.67 eV above the valence-band top and 0.01 eV below the conduction-band bottom. No negative state was found to be stable in the gap (though the crossing (0/−1) lies only 0.20 eV inside the conduction band).", "Counting from the valence-band top, the study from r²SCAN's energies, in HSE06's gap of 1.1 eV, has (+1/0) at 1.10 eV. That puts (+1/0) 0.02 eV below HSE06's conduction-band bottom.", "At a charge of +1, it has 4 S at 2.41 Å, where In had 4 S at 2.46 Å. At a charge of 0, with one unpaired electron and 87% of the atoms' spin on one Sn and four S, it has 4 S at 2.55 Å, where In had 4 S at 2.46 Å.", "The defect's own relaxation in DD-RSH-CAM gained 0.02 eV at +1, 0.03 eV at 0 and 0.04 eV at −1.", "Another form of this crystal is 1 meV per atom lower, so this one may be unstable to a distortion that this supercell can't hold."]}, "run_times": {"this_property": ["Our DFT code, r²SCAN DFPT permittivity and Born charges with their ground state (4 atoms, 490 k-points, 5,415-point k-mesh for the density and further k-points of its own for the field's response): 59 s on 4 vCPUs (AMD EPYC).", "Our DFT code, RPA@r²SCAN dielectric matrix at one q-point with its ground state (4 atoms, 4 k-points, 762 empty bands, 150 eV screening cutoff): 6 s on 4 vCPUs (AMD EPYC).", "Our DFT code, DD-RSH-CAM single point (4 atoms, 245 k-points): 38 s on 16 vCPUs (AMD EPYC).", "Our DFT code, DD-RSH-CAM's screened stand-in single point with band energies (4 atoms, 245 k-points, bands at 4 k-points): 56 s on 16 vCPUs (AMD EPYC).", "Our DFT code, r²SCAN single point (4 atoms, 96 k-points): 11 s on 4 vCPUs (AMD EPYC 7R43).", "Our DFT code, HSE06 single point with band energies (4 atoms, 245 k-points, bands at 4 k-points): 37 s on 16 vCPUs (AMD EPYC).", "Our DFT code, r²SCAN single point with band energies (4 atoms, 216 k-points, bands at 4 k-points): 7 s on 4 vCPUs (AMD EPYC).", "Our DFT code, r²SCAN DFPT Γ-point phonons, permittivity and Born charges with their ground state (4 atoms, 490 k-points, 5,415-point k-mesh for the density and further k-points of its own for the field's response): 2.0 min on 4 vCPUs (Intel Xeon Platinum 8488C).", "pydefect, finite-size charge corrections, 17 runs: 2 to 4 s each on 4 vCPUs, summing to 43 s.", "Its runs, timed or not, include those on the perfect crystal, and the semilocal search for the defect's structures."]}}